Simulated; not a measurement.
{"formula": "Li2Sn(OH)6·2H2O", "space_group": "P2_1/c", "property": "orbital make-up of the electronic states", "method": {"name": "r²SCAN+rVV10, with Löwdin's projections of the states", "program": "our DFT code", "known_error": "In our tests on 61 crystals, our DFT code and VASP agreed within 0.05 eV on a centre and 1 point on a share nine times in ten, but another choice of orbitals often changes a share by 10 to 60% of itself, and typically moves a centre by 0.1 eV, or by 0.3 for an early metal's d and 0.7 for a metal's p."}, "notes": ["Our DFT code projects the states on free atoms' orbitals, made orthogonal by Löwdin's method, and our own script averages over energy, so counts and shares are approximate.", "A shell's centre is the mean energy of the middle 80% of its filled states, over all its element's atoms, and its marks are the means around their 10% and 90% points. Its count includes its share of the bonds, so a formally empty shell has one too.", "What a shell has below the lowest energy that is counted, as in the 2s bands of N, O and F, is left out, so its count can be short.", "Energies are from the valence-band top, and states are counted down to −12 eV, or −17 for Sn 5s. A shell may have gaps between its marks, so its centre is a mean and needn't be a level. Weight in a distant band can pull a mark far out, and the centre too.", "The shares of the highest filled and the lowest empty state are means over any states that are degenerate with them. Those within 0.3 eV can differ, since a flatter band nearby can outweigh that state.", "These states are calculated without spin–orbit coupling, which would split Sn 5p.", "The remaining notes are on the crystal's structure and ground state.", "The gap in r²SCAN+rVV10 is typically 20 to 30% too narrow, by our tests."], "caution": "Some of these results are doubtful; see the notes after them.", "structure": {"cell": {"a": 6.043, "b": 10.284, "c": 5.957, "beta": 117.98}, "sites": [["Li", "4e", 0.3274, 0.0665, 0.655], ["Sn", "2a", 0, 0, 0], ["O", "4e", 0.0896, 0.1165, 0.7721], ["O", "4e", 0.2111, 0.1202, 0.3074], ["O", "4e", 0.3261, 0.6057, 0.6051], ["O", "4e", 0.3497, 0.6281, 0.1792], ["H", "4e", 0.0646, 0.6227, 0.8894], ["H", "4e", 0.1507, 0.2103, 0.2885], ["H", "4e", 0.3014, 0.6972, 0.6328], ["H", "4e", 0.3594, 0.6242, 0.3515], ["H", "4e", 0.477, 0.1314, 0.3036]], "relaxed_in": "r²SCAN+rVV10", "starting_structure": "a measured one from the Crystallography Open Database"}, "values": {"filled_shells": {"Sn 5s": {"electrons_per_atom": 0.7, "centre_eV": -6.2, "lower_mark_eV": -6.8, "upper_mark_eV": -3.6}, "Sn 5p": {"electrons_per_atom": 1.0, "centre_eV": -3.57, "lower_mark_eV": -5.7, "upper_mark_eV": -1.7}, "O 2p": {"electrons_per_atom": 5.1, "centre_eV": -2.23, "lower_mark_eV": -6.0, "upper_mark_eV": -0.3}, "H 1s": {"electrons_per_atom": 0.3, "centre_eV": -5.47, "lower_mark_eV": -6.9, "upper_mark_eV": -3.2}}, "shares_within_0.3_eV_of_the_valence_band_top_percent": {"O 2p": 98, "the rest": 1}, "shares_within_0.3_eV_of_the_conduction_band_bottom_percent": {"Sn 5s": 20, "H 1s": 14, "O 2p": 13, "the rest": 52}, "shares_of_the_highest_filled_state_percent": {"O 2p": 99, "the rest": 1}, "shares_of_the_lowest_empty_state_percent": {"Sn 5s": 19, "H 1s": 15, "O 2p": 11, "the rest": 56}}, "ground_state": {"method": "r²SCAN+rVV10", "program": "our DFT code", "energy_above_hull_meV_per_atom": 0, "magnetic_order": "none"}, "notes_on_the_results": {"notes": ["The rest of the states lies in shells that aren't named, such as most elements' outer s, or in no orbital, as between the atoms. At the conduction-band bottom it is so large that the named shells are a poor description. Most metals' empty p shells aren't projected on, so their neighbours' counts and shares take in part of that weight."]}, "run_times": {"this_property": ["Our DFT code, r²SCAN+rVV10 single point with density of states (42 atoms, 75 k-points, 726-point k-mesh for the density of states): 58 s on 16 vCPUs (AMD EPYC)."]}}